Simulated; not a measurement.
{"formula": "LaNiSb3", "space_group": "Pbcm", "property": "plasma frequency and Fermi velocity", "method": {"name": "r²SCAN", "program": "The DFT code and BoltzTraP2 26.3.1", "known_error": "In our tests on 28 metals, its plasma frequencies missed the measured ones by 13% in the median and were mostly too high, most of all in the magnets Fe and FeSn, at 1.7 and 2.6 times the measured."}, "notes": ["BoltzTraP2 interpolated the bands from 4972 irreducible k-points. The sums over the Fermi surface are at 300 K, without spin–orbit coupling. The plasma frequency is Drude's, unscreened. All electrons are taken to have one mean free path λ, which isn't calculated. Correlations that make electrons heavier are left out."], "structure": {"cell": {"a": 13.03, "b": 6.251, "c": 12.271}, "sites": [["La", "4c", 0.2009, 0.25, 0], ["La", "4d", 0.1968, 0.7223, 0.25], ["Ni", "8e", 0.4068, 0.5472, 0.6351], ["Sb", "4c", 0.4735, 0.25, 0], ["Sb", "4c", 0.7158, 0.25, 0], ["Sb", "4d", 0.2909, 0.2212, 0.25], ["Sb", "4d", 0.445, 0.5959, 0.25], ["Sb", "8e", 0.0027, 0.5135, 0.6239]], "relaxed_in": "r²SCAN", "starting_structure": "a measured one from the Crystallography Open Database"}, "values": {"plasma_frequency_eV": 3.19, "rms_fermi_velocity_1e5_m_per_s": 6.47, "resistivity_times_mean_free_path_1e-16_ohm_m2": 36.0, "lowest_plasma_frequency_eV": 0.71, "highest_plasma_frequency_eV": 3.91, "resistivity_times_mean_free_path_along_best_axis_1e-16_ohm_m2": 24.0, "resistivity_times_mean_free_path_along_worst_axis_1e-16_ohm_m2": 349}, "ground_state": {"method": "r²SCAN", "program": "dft", "energy_above_hull_meV_per_atom": 8, "magnetic_order": "none"}, "notes_on_the_results": {"notes": ["The plasma frequency is 3.91 eV along c, 3.84 along b and 0.71 along a, with a root mean square of 3.19. On their own k-mesh, these sums have 0.23 states per eV and atom at the Fermi level.", "The resistivity times λ is 24.0 × 10⁻¹⁶ Ω m² along b, 25.8 along c and 349 along a, with a harmonic mean of 36.0."]}, "run_times": {"this_property": ["r²SCAN single point with band energies, 27 runs (40 atoms, 60 k-points): from 51 s (bands at 22 k-points) to 8.1 min (bands at 452 k-points) on 16 vCPUs (AMD EPYC), summing to 2.6 h.", "BoltzTraP2, band interpolation and Boltzmann transport, 6 runs (40 atoms): from 3 s (13 bands, 22 irreducible k-points) to 21 s (14 bands, 1,800 irreducible k-points) on 4 vCPUs (Intel Xeon), summing to 48 s.", "BoltzTraP2, band interpolation and Boltzmann transport (40 atoms, 14 bands, 4,972 irreducible k-points): 2.2 min on 32 vCPUs (AMD EPYC).", "Together these used 42 vCPU-hours."]}}